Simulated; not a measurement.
{"formula": "SrCaCuGe3", "space_group": "Fmmm", "property": "relaxed structure and formation energy", "method": {"name": "r²SCAN", "program": "dft", "known_error": "On alloys and other crystals with few anions or none in our tests, it missed measured formation enthalpies by 0.05 eV per atom and volumes by 1.5% on average. Its competing phases and elements may have used any of our builds. Put on one zero, their energies agreed within 0.13 meV per atom in nine of ten, but about one magnetic run in fifty ended in another state."}, "notes": ["A learned potential took the relaxation's first steps, and DFT finished it. No distortion of lower symmetry was looked for, except any that an order of spins or orbitals brings, so the crystal may be unstable against one.", "The hull is built from a list of measured and predicted phases of these elements, in the same method. Most of those were relaxed by a learned potential and then loosely by DFT, which in a few left the potential's cell as it was.", "In our tests the cohesive energies of 22 transition metals missed by 0.4 eV per atom on average, and a compound carries its elements' errors in proportion.", "The states at the Fermi level are averaged over about 0.1 eV.", "A label such as Ge1 counts that element's sites, in the structure's order.", "The formation energy is relative to fcc Sr (ferromagnetic in r²SCAN, unlike the real metal; the moments lower that metal by about 8 meV per Sr atom), fcc Ca, fcc Cu and diamond Ge."], "values": {"formation_energy_eV_per_atom": -0.592, "energy_above_hull_meV_per_atom": 13, "cohesive_energy_eV_per_atom": 3.83, "band_gap_eV": 0.0, "states_at_fermi_level_per_eV_per_atom": 0.14, "unenhanced_sommerfeld_coefficient_mJ_per_K2_per_mol_of_atoms": 0.33, "density_g_per_cm3": 4.98, "volume_Å3_per_atom": 22.72, "magnetic_order": "none", "dimensions_of_bonding": 3, "is_polar": false, "nearest_neighbours_Å": {"Cu–Ge": 2.34, "Ca–Ge": 3.27, "Sr–Ge": 3.29}, "neighbours": {"Sr": "8 Ge (4 at 3.29 and 4 at 3.30 Å) and 4 Cu at 3.30 Å", "Ca": "10 Ge (2 at 3.27 and 8 at 3.30 Å) and 2 Cu at 3.36 Å", "Cu": "3 Ge (2 at 2.34 and 1 at 2.40 Å), 4 Sr at 3.30 Å and 2 Ca at 3.36 Å", "Ge1": "1 Cu at 2.40 Å, 2 Ge at 2.48 Å, 2 Ca at 3.27 Å and 4 Sr at 3.29 Å", "Ge2": "1 Cu at 2.34 Å, 2 Ge at 2.43 and 2.48 Å, 4 Ca at 3.30 Å and 2 Sr at 3.30 Å"}, "lowest_mixture_of_other_formulas": [{"formula": "Ca2CuGe3", "space_group": "Fmmm", "share_of_atoms": 0.5, "formation_energy_eV_per_atom": -0.593, "structure_is_from": "Alexandria"}, {"formula": "Sr2CuGe3", "space_group": "Fmmm", "share_of_atoms": 0.5, "formation_energy_eV_per_atom": -0.617, "structure_is_from": "Alexandria"}], "energy_above_that_mixture_meV_per_atom": 13}, "structure": {"cell": {"a": 8.336, "b": 9.018, "c": 14.506}, "sites": [["Sr", "8f", 0.25, 0.25, 0.25], ["Ca", "8h", 0, 0.2421, 0], ["Cu", "8i", 0, 0, 0.3332], ["Ge", "8i", 0, 0, 0.168], ["Ge", "16n", 0.2409, 0, 0.4164]], "relaxed_in": "r²SCAN", "before_relaxation": {"source": "a calculated one from the Open Quantum Materials Database", "space_group": "Fmmm", "cell": {"a": 8.421, "b": 8.98, "c": 14.638}, "sites": [["Sr", "8f", 0.25, 0.25, 0.25], ["Ca", "8h", 0, 0.2422, 0], ["Cu", "8i", 0, 0, 0.3342], ["Ge", "8i", 0, 0, 0.1688], ["Ge", "16n", 0.242, 0, 0.4163]]}}, "notes_on_the_results": {"notes": ["Another structure of this formula, one from OQMD in space group Fmmm too but with its atoms arranged differently, lies 12 meV per atom below the crystal. That structure has a formation energy of −0.604 eV per atom and 22.7 Å³ per atom, and is listed with 12 atoms in its primitive cell. On its own mesh of k-points, that structure's gap is zero in r²SCAN.", "No moments survive from a start with parallel spins.", "Its electrons could fill whole bands, but these overlap the next by at least 1.06 eV."]}, "run_times": {"relaxation_and_ground_state": ["The learned potential PET-MAD, first guess at the structure, which DFT may not use (12 atoms): 13 s on 4 vCPUs (Intel Xeon).", "r²SCAN single point, 3 runs (12 atoms): from 17 s (32 k-points, spin-polarised) to 33 s (128 k-points, spin-polarised, light settings) on 4 vCPUs (Intel Xeon), summing to 71 s.", "r²SCAN single point (12 atoms, 360 k-points): 11 s on 16 vCPUs (AMD EPYC).", "r²SCAN relaxation (12 atoms, 147 k-points, 6 steps): 14 s on 16 vCPUs (Intel Xeon).", "r²SCAN single point with band energies (12 atoms, 189 k-points, bands at 160 k-points): 19 s on 16 vCPUs (AMD EPYC).", "Together these used 17 vCPU-minutes."]}}